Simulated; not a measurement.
{"title": "HF turning NH₂ into NH₃, with NH₃ as the proton's relay, on AlN(10-10), with one NH₂ on each top Al and one H on each top N", "sort": "an anion's removal by an acid", "process": "chemical etching, by neutral molecules or atoms in a vacuum, with no ions, light or solvent", "equation": "*Al + *NH₂ + HF(g) + NH₃(g) → *Al–F + NH₃(g) + NH₃(g)", "notation": "A star marks an atom that is bound to the rest of the solid, a dot a dangling bond, and (g) one molecule or atom in the gas.", "surface": "AlN(10-10), with one NH₂ on each top Al and one H on each top N.", "molecules": ["HF, hydrogen fluoride", "NH₃, ammonia"], "series": [{"series": "A molecule parts over two of the surface's atoms (the etchant: HF; the surface: AlN(10-10), with one NH₂ on each top Al and one H on each top N; the atoms to which its halves are drawn: Al and NH₂)", "what_changes": "the proton's relay", "here": "NH₃"}, {"series": "A molecule parts over two of the surface's atoms (the etchant: HF; the proton's relay: NH₃; the atoms to which its halves are drawn: a cation and NH₂)", "what_changes": "the surface and its site", "here": "AlN(10-10), with one NH₂ on each top Al and one H on each top N; Al and NH₂"}], "method": {"slab": "The slab was cut from the bulk crystal, with 4 bilayers and the same ending on its back. That and the lowest 2 bilayers are held. The best arrangements from annealing with the learned potential PET-MAD-S were at most 0.01 eV lower in DFT. For this record DFT relaxed all but the 72 held atoms of the slab's 144 (Al₄₈N₆₀H₃₆), in a periodic cell of 10.56 by 9.95 Å at 118° (0.93 nm²) that is 30 Å high. The cell's sides and the held atoms' places were set beforehand, with our DFT code, another plane-wave PAW code.", "dft": "Plane-wave PAW DFT in VASP 6.6.1, with a cutoff of 500 eV, the Γ point alone, Gaussian smearing of 0.01 eV and a dipole correction. Each gas is one molecule in a box, at the same cutoff. The PAW datasets are VASP's Al, F_GW_new, H_GW and N_GW_new, whose projectors are applied in real space on slabs. Structures were converged on r²SCAN+rVV10's own forces, to 0.03 eV/Å unless a doubt says otherwise, by our optimiser, in which a learned potential only chooses the next point. Each energy is then a single point from a fresh start, with its total moment held at a whole number. Where a closed shell on a slab had orbitals that polarise easily, or a narrow gap, a start with opposed moments was tried too, and a triplet if that won, if the gap was narrow or, in r²SCAN+rVV10, if one atom had filled and empty levels close together. A molecule with a small gap was tried at other total moments. Other methods began from r²SCAN+rVV10's moments, and on a slab kept an open shell's total. The lowest state is given, and that search can miss a lower one. The values in HSE06-D3(BJ), rev-vdW-DF2 and RPBE are such single points on r²SCAN+rVV10's structures, and not those methods' own minima or saddles. RPBE has no dispersion term, so can put a state that dispersion binds, as it does a large adsorbed molecule, far too high. Short launches in RPBE start each run, seed its spins, and print the charges of r²SCAN+rVV10's orbitals, which they then hold still. Their energies and forces, of which VASP can warn, aren't used. HSE06's exact exchange is on VASP's coarser grid (PRECFOCK = Fast), which by an estimate puts about 1% of such cases off by 0.02 to 0.05 eV, or over 10% of a small value.", "search": "Paths were searched with the potential PET-MAD (PET-MAD-S 1.6, learned from r²SCAN without spin), with D3(BJ) added. From 3 choices of reacting atoms it relaxed 178 poses with the bonds half made, tried to climb from 32 of them to saddles, and drove the bonds from 16 other starts, and found 21 paths, repeats included. The choices were of these sorts: over two bonded atoms; over two atoms that aren't bonded. 5 of the lowest paths were then tried in DFT. The record gives one that runs downhill from the gas if there is one, and otherwise the lowest, preferring those without side reactions. Each saddle has a negative curvature in DFT, and was followed down on both sides. A lower path, or another reaction altogether, may exist. Any barrier between the gas and the path's start wasn't searched for in DFT. Beside those counts, a second search from 38 new starts, with another learned potential, offered DFT two further paths. The path that is given came from it. The lowest product was also sought by a second search, from new starts.", "zero_point_terms": "They are harmonic, from the vibrations of 17 atoms at and around the reacting bonds, with all the others held. DFT's are from central differences of 0.03 Å, which soften the turning of an X–H, so that a free H₂'s or HF's reads up to about 200i cm⁻¹. "}, "known_errors": ["This sort of step hasn't been checked against measurements. Where 17 saddles from the same search were set against experiments, mostly for small molecules on silicon and metals, r²SCAN+rVV10's energy from the gas was off by 0.38 eV on average (70% of their mean size), and too low in 16. These checks, and any counts of repeated searches, are from calculations in our DFT code, another code. The quickest 26 of 28 steps that were searched afresh in both codes had the same sort of outcome, though in one a search found only a part of the path. Their r²SCAN+rVV10 barriers and other energies differed by a mean 0.018 eV (under 2%), and by at most 0.05 eV but for two reaction energies (0.13 and 0.28 eV), whose searches probably found different products. The other 2 weren't compared.", "In a random 44 steps with a whole barrier, a harder search from another seed moved that by a mean 0.04 eV (3%), and lowered no highest saddle by over 0.05 eV, but in two it found only a barrier 0.3 or 0.5 eV (5 or 48%) higher. Of eight with a partial or stray path, it lowered one by 1.05 eV (75% of those barriers' mean). Of 11 with no barrier, it gave a saddle in one. ", "Energies are electronic ones, extrapolated to no smearing, with no zero-point, thermal or entropy terms and no spin–orbit coupling. They hold for this slab and coverage, and the slab's size wasn't varied for this case."], "doubts": ["Some of these results are doubtful; see the notes after them."], "reacting_bonds": {"mechanism_searched": "The molecule's F goes to Al. Its H goes to NH₂, which leaves as NH₃. The proton goes by way of NH₃, which takes it and gives up one of its own.", "site_and_mechanism": "over two atoms that aren't bonded", "bonds_to_form": ["Al85–F145", "N147–H146", "N112–H148"], "bonds_to_break": ["F145–H146", "N147–H148"], "bonds_free_to_break_or_stay": ["N112–Al90"]}, "outcome": "Two saddles were found on the path.", "values": [{"quantity": "barrier, for a later part of the step", "definition": "The energy of saddle 2 less that of the path's start. It's the path's largest rise from a minimum to a later saddle.", "eV": {"r²SCAN+rVV10": 0.34, "HSE06-D3(BJ)": 0.44, "rev-vdW-DF2": 0.42, "RPBE": 0.56}, "agreement": "The slab's 3 methods with dispersion span 0.10 eV, or 29% of r²SCAN+rVV10's value.", "zero_point_term_to_add_eV": {"r²SCAN+rVV10": 0.06}}, {"quantity": "saddle's energy from the gas, for a later part of the step", "definition": "The energy of saddle 2 less that of the reactants apart. It's negative where the saddle lies below the gas's level.", "eV": {"r²SCAN+rVV10": -1.11, "HSE06-D3(BJ)": -0.93, "rev-vdW-DF2": -0.97, "RPBE": -0.09}, "agreement": "The slab's 3 methods with dispersion agree on the sign, and span 0.18 eV, or 16% of r²SCAN+rVV10's value. RPBE, without dispersion, has the same sign as r²SCAN+rVV10.", "zero_point_term_to_add_eV": {"r²SCAN+rVV10": 0.23}}, {"quantity": "reverse barrier, for a part of the step", "definition": "The energy of saddle 2 less that of the path's end. It's the largest such rise on the way back from the path's end.", "eV": {"r²SCAN+rVV10": 0.42, "HSE06-D3(BJ)": 0.39, "rev-vdW-DF2": 0.36, "RPBE": 0.32}, "agreement": "The slab's 3 methods with dispersion span 0.06 eV, or 14% of r²SCAN+rVV10's value.", "zero_point_term_to_add_eV": {"r²SCAN+rVV10": -0.02}}, {"quantity": "adsorption energy", "definition": "The energy of the adsorbed complex less that of the reactants apart. It's negative where the gas binds, before it reacts. Only places near the reacting sites were searched.", "eV": {"r²SCAN+rVV10": -1.23, "HSE06-D3(BJ)": -1.11, "rev-vdW-DF2": -1.11, "RPBE": -0.4}, "agreement": "The slab's 3 methods with dispersion agree on the sign, and span 0.12 eV, or 10% of r²SCAN+rVV10's value. RPBE, without dispersion, has the same sign as r²SCAN+rVV10.", "zero_point_term_to_add_eV": {"r²SCAN+rVV10": 0.14}}, {"quantity": "reaction energy", "definition": "The energy of the products apart less that of the reactants apart. It's negative where the step releases energy. The surface after was relaxed from this path's end, and may not be in its lowest form.", "eV": {"r²SCAN+rVV10": -1.44, "HSE06-D3(BJ)": -1.31, "rev-vdW-DF2": -1.37, "RPBE": -1.56}, "agreement": "The slab's 3 methods with dispersion agree on the sign, and span 0.13 eV, or 9% of r²SCAN+rVV10's value. RPBE, without dispersion, has the same sign as r²SCAN+rVV10.", "zero_point_term_to_add_eV": {"r²SCAN+rVV10": 0.04}}, {"quantity": "reaction energy before anything leaves", "definition": "The energy of the path's end less that of the reactants apart.", "eV": {"r²SCAN+rVV10": -1.53, "HSE06-D3(BJ)": -1.32, "rev-vdW-DF2": -1.33, "RPBE": -0.41}, "agreement": "The slab's 3 methods with dispersion agree on the sign, and span 0.21 eV, or 14% of r²SCAN+rVV10's value. RPBE, without dispersion, has the same sign as r²SCAN+rVV10.", "zero_point_term_to_add_eV": {"r²SCAN+rVV10": 0.25}}, {"quantity": "desorption energy of what leaves", "definition": "The energy of the products apart less that of the path's end. It includes the surface's relaxation afterwards, and no barrier to it was searched for.", "eV": {"r²SCAN+rVV10": 0.09, "HSE06-D3(BJ)": 0.01, "rev-vdW-DF2": -0.04, "RPBE": -1.15}, "agreement": "The slab's 3 methods with dispersion disagree on the sign, and span 0.13 eV. RPBE, without dispersion, has the opposite sign to r²SCAN+rVV10.", "zero_point_term_to_add_eV": {"r²SCAN+rVV10": -0.22}}], "notes": ["No rate is given, since the barrier or the vibrations that were calculated don't support one."], "states": {"about": "All of these are r²SCAN+rVV10's, unless a key names another method. An atom's number is its place in the cell, and a bonded neighbour is any atom within about 1.3 times the sum of the covalent radii, which at a saddle can be a mere contact. Energies count from the surface before the step, with any arriving gas far away. An imaginary wavenumber is from DFT's curvature along a direction that the optimiser's model gave, so its size is roughly a lower limit. Stiff vibrations are the harmonic ones above 1300 cm⁻¹, of the atoms around the reacting bonds alone. A slab's gap and edges are those of the whole thin slab at its k-points, surface states and underside included, so they aren't the material's own. Where a molecule has no bound empty level, its LUMO is a state of its box. The dipole is the whole cell's, and is positive where its positive end is on top. Bader's charges are from VASP's smooth valence density, in basins that critic2 found, and in tests lay up to 0.23 e from those of our DFT code (about 6% of Si's, and 10% of H's). ", "in_order": [{"state": "the surface before the step", "is": "a minimum", "lengths_Å": {"N112–Al90": 1.83}, "stiff_vibrations_per_cm": [1569, 3453, 3556], "bonded_neighbours_Å": {"Al85": "N97 1.83, N81 1.89, N91 1.90, N79 1.90", "Al90": "N112 1.83, N79 1.89, N96 1.90, N84 1.90", "N112": "H114 1.01, H113 1.02, Al90 1.83"}, "bader_charges_e": {"Al85": 2.42, "Al90": 2.42, "N112": -1.63}, "gap_eV": {"r²SCAN+rVV10": 4.14, "HSE06-D3(BJ)": 4.92}, "band_edges_from_the_vacuum_eV": {"r²SCAN+rVV10": {"highest_filled": -5.28, "lowest_empty": -1.13}, "HSE06-D3(BJ)": {"highest_filled": -5.92, "lowest_empty": -1.0}}, "dipole_e_Å": 0.0}, {"state": "the first arriving gas", "is": "a molecule of HF", "lengths_Å": {"F145–H146": 0.92}, "stiff_vibrations_per_cm": [4055], "bonded_neighbours_Å": {"F145": "H146 0.92", "H146": "F145 0.92"}, "bader_charges_e": {"F145": -0.77, "H146": 0.77}, "homo_lumo_gap_eV": {"r²SCAN+rVV10": 9.72, "HSE06-D3(BJ)": 10.73}}, {"state": "the second arriving gas", "is": "a molecule of NH₃", "lengths_Å": {"N147–H148": 1.01}, "stiff_vibrations_per_cm": [1663, 1665, 3449, 3570, 3574], "bonded_neighbours_Å": {"N147": "H149 1.01, H148 1.01, H150 1.01", "H148": "N147 1.01"}, "bader_charges_e": {"N147": -1.23, "H148": 0.41}, "homo_lumo_gap_eV": {"r²SCAN+rVV10": 6.21, "HSE06-D3(BJ)": 6.75}}, {"state": "the adsorbed complex", "is": "a minimum off the path, the lowest that was found with the gas whole, which may lie at another site", "energy_eV": -1.23, "lengths_Å": {"N147–H146": 1.42, "F145–H146": 1.05, "N147–H148": 1.02, "H150–N100": 1.98, "F145–H105": 2.14}, "bonded_neighbours_Å": {"N100": "H101 1.02, H102 1.02, Al86 1.85", "H105": "N103 1.02", "F145": "H146 1.05", "H146": "F145 1.05", "N147": "H149 1.01, H148 1.02, H150 1.04", "H148": "N147 1.02", "H150": "N147 1.04"}, "bader_charges_e": {"N100": -1.61, "H105": 0.45, "F145": -0.82, "H146": 0.69, "N147": -1.33, "H148": 0.46, "H150": 0.5, "sum over the atoms from the gas": -0.06}, "gap_eV": {"r²SCAN+rVV10": 4.09, "HSE06-D3(BJ)": 4.83}, "dipole_e_Å": 0.06}, {"state": "the path's start", "is": "a minimum", "energy_eV": -1.45, "lengths_Å": {"Al85–F145": 3.52, "N147–H146": 1.17, "N112–H148": 1.88, "F145–H146": 1.27, "N147–H148": 1.05, "N112–Al90": 1.84}, "bonded_neighbours_Å": {"Al85": "N97 1.83, N81 1.89, N79 1.90, N91 1.91", "Al90": "N112 1.84, N84 1.89, N79 1.89, N96 1.90", "N112": "H114 1.01, H113 1.02, Al90 1.84", "F145": "H146 1.27", "H146": "N147 1.17, F145 1.27", "N147": "H149 1.01, H150 1.04, H148 1.05, H146 1.17", "H148": "N147 1.05"}, "bader_charges_e": {"Al85": 2.41, "Al90": 2.41, "N112": -1.66, "F145": -0.81, "H146": 0.62, "N147": -1.38, "H148": 0.52, "sum over the atoms from the gas": -0.07}, "gap_eV": {"r²SCAN+rVV10": 3.99, "HSE06-D3(BJ)": 4.74}, "dipole_e_Å": 0.03}, {"state": "saddle 1", "is": "a saddle", "energy_eV": -1.29, "lengths_Å": {"Al85–F145": 3.36, "N147–H146": 1.07, "N112–H148": 1.3, "F145–H146": 1.54, "N147–H148": 1.31, "N112–Al90": 1.89}, "angles_deg": {"H146–F145–Al85": 105, "F145–H146–N147": 168, "H148–N147–H146": 104, "N147–H148–N112": 171, "Al90–N112–H148": 112}, "imaginary_wavenumber_per_cm": 835, "bonded_neighbours_Å": {"Al85": "N97 1.84, N81 1.89, N91 1.90, N79 1.90", "Al90": "N79 1.88, N84 1.88, N112 1.89, N96 1.89", "N112": "H114 1.02, H113 1.03, H148 1.30, Al90 1.89", "F145": "none", "H146": "N147 1.07", "N147": "H149 1.01, H150 1.03, H146 1.07, H148 1.31", "H148": "N112 1.30, N147 1.31"}, "bader_charges_e": {"Al85": 2.41, "Al90": 2.41, "N112": -1.6, "F145": -0.83, "H146": 0.58, "N147": -1.35, "H148": 0.51}, "gap_eV": {"r²SCAN+rVV10": 3.77, "HSE06-D3(BJ)": 4.53}, "dipole_e_Å": -0.07}, {"state": "intermediate 1", "is": "a minimum", "energy_eV": -1.44, "lengths_Å": {"Al85–F145": 3.43, "N147–H146": 1.03, "N112–H148": 1.06, "F145–H146": 1.83, "N147–H148": 1.8, "N112–Al90": 1.93}}, {"state": "saddle 2", "is": "a saddle", "energy_eV": -1.11, "lengths_Å": {"Al85–F145": 2.5, "N147–H146": 1.02, "N112–H148": 1.05, "F145–H146": 1.92, "N147–H148": 1.84, "N112–Al90": 1.94}, "angles_deg": {"H146–F145–Al85": 167, "F145–H146–N147": 134, "H148–N147–H146": 79, "N147–H148–N112": 173, "Al90–N112–H148": 108}, "bonded_neighbours_Å": {"Al85": "N97 1.84, N91 1.91, N79 1.92, N81 1.95", "Al90": "N79 1.86, N96 1.87, N84 1.89, N112 1.94", "N112": "H113 1.02, H114 1.02, H148 1.05, Al90 1.94", "F145": "none", "H146": "N147 1.02", "N147": "H149 1.01, H150 1.02, H146 1.02", "H148": "N112 1.05"}, "bader_charges_e": {"Al85": 2.42, "Al90": 2.42, "N112": -1.53, "F145": -0.86, "H146": 0.49, "N147": -1.33, "H148": 0.53}, "gap_eV": {"r²SCAN+rVV10": 4.06, "HSE06-D3(BJ)": 4.78}, "dipole_e_Å": 0.13}, {"state": "the path's end", "is": "a minimum", "energy_eV": -1.53, "lengths_Å": {"Al85–F145": 1.98, "N147–H146": 1.02, "N112–H148": 1.04, "F145–H146": 3.86, "N147–H148": 1.98, "N112–Al90": 2.01}, "bonded_neighbours_Å": {"Al85": "N97 1.85, N79 1.93, N91 1.94, N81 2.01, F145 1.98", "Al90": "N79 1.89, N96 1.90, N84 1.99, N112 2.01, F145 1.92", "N112": "H113 1.02, H114 1.03, H148 1.04, Al90 2.01", "F145": "Al90 1.92, Al85 1.98", "H146": "N147 1.02", "N147": "H146 1.02, H149 1.02, H150 1.03", "H148": "N112 1.04"}, "bader_charges_e": {"Al85": 2.44, "Al90": 2.45, "N112": -1.48, "F145": -0.91, "H146": 0.41, "N147": -1.31, "H148": 0.5}, "gap_eV": {"r²SCAN+rVV10": 3.61, "HSE06-D3(BJ)": 4.22}, "dipole_e_Å": 0.45, "other_bonds_since_the_reactants": "Al90–F145 formed"}, {"state": "the surface after the step", "is": "a minimum", "lengths_Å": {"Al85–F145": 3.46}, "bonded_neighbours_Å": {"Al85": "N97 1.81, N81 1.89, N79 1.90, N91 1.90", "Al90": "F145 1.69, N79 1.87, N84 1.88, N96 1.88", "F145": "Al90 1.69"}, "bader_charges_e": {"Al85": 2.42, "Al90": 2.44, "F145": -0.87}, "gap_eV": {"r²SCAN+rVV10": 4.17, "HSE06-D3(BJ)": 4.92}, "band_edges_from_the_vacuum_eV": {"r²SCAN+rVV10": {"highest_filled": -5.55, "lowest_empty": -1.38}, "HSE06-D3(BJ)": {"highest_filled": -6.23, "lowest_empty": -1.31}}, "dipole_e_Å": -0.14, "other_bonds_since_the_reactants": "Al90–F145 formed"}, {"state": "the first leaving gas", "is": "a molecule of NH₃", "lengths_Å": {"N112–H148": 1.01}, "stiff_vibrations_per_cm": [1664, 1666, 3451, 3572, 3575], "bonded_neighbours_Å": {"N112": "H113 1.01, H114 1.01, H148 1.01", "H148": "N112 1.01"}, "bader_charges_e": {"N112": -1.23, "H148": 0.41}, "homo_lumo_gap_eV": {"r²SCAN+rVV10": 6.21, "HSE06-D3(BJ)": 6.76}}, {"state": "the second leaving gas", "is": "a molecule of NH₃", "lengths_Å": {"N147–H146": 1.01}, "stiff_vibrations_per_cm": [1663, 1665, 3451, 3573, 3576], "bonded_neighbours_Å": {"H146": "N147 1.01", "N147": "H146 1.01, H150 1.01, H149 1.01"}, "bader_charges_e": {"H146": 0.41, "N147": -1.24}, "homo_lumo_gap_eV": {"r²SCAN+rVV10": 6.21, "HSE06-D3(BJ)": 6.75}}]}, "structures": {"about": "Positions in Å of the reacting groups and the atoms that hold them, with the vacuum along +z. The minima and saddles are r²SCAN+rVV10's. The slab is periodic in its plane, so two bonded atoms may be printed a cell apart.", "the path's start": "N79 -3.24 6.07 16.59; N81 -0.49 7.53 16.59; N84 -5.98 4.60 16.61; Al85 -2.11 7.28 17.52; Al90 -4.87 5.83 17.52; N91 -3.03 8.95 17.45; N96 -5.77 7.50 17.41; N97 -1.83 6.75 19.25; N112 -4.61 5.44 19.30; H113 -3.64 5.53 19.61; H114 -5.01 4.58 19.69; F145 -3.24 9.04 20.35; H146 -4.30 8.41 20.68; N147 -5.29 7.81 20.84; H148 -5.18 6.89 20.35; H149 -5.50 7.67 21.82; H150 -6.04 8.38 20.39", "saddle 1": "N79 -3.24 6.06 16.59; N81 -0.49 7.52 16.59; N84 -5.98 4.60 16.61; Al85 -2.12 7.28 17.52; Al90 -4.88 5.85 17.49; N91 -3.03 8.95 17.44; N96 -5.77 7.51 17.41; N97 -1.90 6.73 19.25; N112 -4.62 5.50 19.32; H113 -3.62 5.53 19.55; H114 -5.04 4.62 19.65; F145 -3.31 8.99 20.16; H146 -4.50 8.15 20.66; N147 -5.35 7.52 20.80; H148 -5.07 6.46 20.07; H149 -5.47 7.31 21.78; H150 -6.15 8.07 20.47", "saddle 2": "N79 -3.23 6.06 16.64; N81 -0.52 7.52 16.62; N84 -5.97 4.62 16.61; Al85 -2.16 7.29 17.64; Al90 -4.88 5.88 17.50; N91 -3.00 8.99 17.38; N96 -5.80 7.50 17.39; N97 -1.60 6.58 19.24; N112 -4.75 5.23 19.32; H113 -3.79 5.30 19.65; H114 -5.16 4.30 19.48; F145 -3.95 7.67 19.34; H146 -5.17 7.58 20.83; N147 -6.10 7.18 20.97; H148 -5.30 5.88 19.93; H149 -6.29 7.12 21.96; H150 -6.73 7.87 20.56", "the path's end": "N79 -3.22 6.03 16.61; N81 -0.54 7.53 16.64; N84 -5.95 4.65 16.65; Al85 -2.22 7.26 17.71; Al90 -4.80 5.94 17.64; N91 -3.02 9.00 17.42; N96 -5.82 7.53 17.39; N97 -1.39 6.66 19.26; N112 -4.95 5.00 19.40; H113 -4.03 4.93 19.83; H114 -5.49 4.12 19.47; F145 -3.81 7.03 18.87; H146 -6.32 7.14 21.79; N147 -6.67 7.00 20.85; H148 -5.48 5.68 19.98; H149 -7.67 6.82 20.93; H150 -6.61 7.91 20.37"}, "notes_on_the_results": {"doubts": ["At the path's start F145–H146 parted already. No saddle was located for that, and one may lie higher.", "What leaves is still bonded at the path's end (Al90–N112), yet its leaving costs little or nothing. The surface's rearrangement afterwards probably hides that cost, so the desorption energy and the largest rise may be far too low.", "One of the potential's lowest adsorbed complexes reacted as DFT relaxed it, by this step or another, so there may be a way with no barrier."]}, "run_times": ["search for the step's paths with the learned potential PET-MAD and D3(BJ) (150 atoms): 9,246 s on 16 vCPUs (AMD EPYC).", "starts for a second search with the learned potential PET-MAD and D3(BJ) (150 atoms): 493 s on 8 vCPUs (AMD EPYC).", "searches for saddles and their ends with a learned potential, and not DFT (150 atoms): 135 s on one shared H100.", "single points on a second search's paths with the learned potential PET-MAD and D3(BJ) (150 atoms): 327 s on 4 vCPUs (AMD EPYC).", "r²SCAN+rVV10 relaxation in VASP, with the learned potential PET-MAD choosing the steps, 12 runs (142 to 150 atoms): 191 to 798 s each on 32 vCPUs (AMD EPYC, Intel Xeon).", "r²SCAN+rVV10 single point in VASP, after a rough start in RPBE, 17 runs (142 to 150 atoms): 220 to 340 s each on 32 vCPUs (AMD EPYC, Intel Xeon).", "r²SCAN+rVV10 relaxation of a molecule in VASP, with the learned potential PET-MAD choosing the steps, 6 runs (2 to 4 atoms): 79 to 112 s each on 8 vCPUs (AMD EPYC, Intel Xeon).", "r²SCAN+rVV10 single point of a molecule in VASP, after a rough start in RPBE, 6 runs (2 to 4 atoms): 86 to 102 s each on 8 vCPUs (AMD EPYC, Intel Xeon).", "r²SCAN+rVV10 search for saddles and their ends in VASP, with the learned potential PET-MAD choosing the steps (150 atoms): 7,404 s on 32 vCPUs (AMD EPYC).", "search for the lowest product with the learned potential PET-MAD and D3(BJ), 2 runs (146 to 150 atoms): 500 to 508 s each on 16 vCPUs (AMD EPYC).", "first guesses at the step's saddles with the learned potential PET-MAD and D3(BJ) (146 atoms): 329 s on 16 vCPUs (Intel Xeon).", "relaxations with a learned potential, and not DFT (142 atoms): 28 s on one shared H100.", "relaxations with the learned potential PET-MAD and D3(BJ) (142 atoms): 52 s on 8 vCPUs (Intel Xeon).", "rev-vdW-DF2 single point in VASP, after a rough start in RPBE, 8 runs (142 to 150 atoms): 135 to 214 s each on 16 vCPUs (AMD EPYC, Intel Xeon).", "RPBE single point in VASP, after a rough start in RPBE, 8 runs (142 to 150 atoms): 121 to 162 s each on 16 vCPUs (AMD EPYC, Intel Xeon).", "HSE06-D3(BJ) single point in VASP, after a rough start in RPBE, 8 runs (142 to 150 atoms): 311 to 434 s each on 32 vCPUs (AMD EPYC, Intel Xeon).", "rev-vdW-DF2 single point of a molecule in VASP, after a rough start in RPBE, 4 runs (2 to 4 atoms): 33 to 40 s each on 8 vCPUs (AMD EPYC).", "RPBE single point of a molecule in VASP, after a rough start in RPBE, 4 runs (2 to 4 atoms): 20 to 27 s each on 8 vCPUs (AMD EPYC).", "HSE06-D3(BJ) single point of a molecule in VASP, after a rough start in RPBE, 4 runs (2 to 4 atoms): 20 to 33 s each on 8 vCPUs (AMD EPYC).", "r²SCAN+rVV10 force constants by finite differences in VASP, 7 runs (142 to 150 atoms): 3,707 to 9,030 s each on 32 vCPUs (AMD EPYC, Intel Xeon).", "r²SCAN+rVV10 force constants by finite differences in VASP, 4 runs (2 to 4 atoms): 263 to 512 s each on 8 vCPUs (AMD EPYC)."]}